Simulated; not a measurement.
{"formula": "Ag6Zn4Al", "space_group": "Cmcm", "property": "Bader charges", "method": {"name": "r²SCAN, with Bader's analysis of the density", "program": "our DFT code", "known_error": "In our tests on over 100 crystals, our DFT code's and VASP's mean charges of an element differed by 0.01 e in the median, and by about 0.3 e at most, in perchlorates, where our DFT code's match a calculation with all the electrons."}, "notes": ["Sites are numbered by element in the order of the structure's list, and are given only where an element's atoms differ by 0.05 e or more.", "A Bader charge is not an oxidation state: in a salt it's usually smaller, and in an alloy it also counts how the atoms share the space.", "Our own script averages the atoms' charges, and gives any maximum of the density on a bond between two like atoms of a non-metal or metalloid to those atoms.", "Electrons between the atoms, as in an electride, count as an atom's unless the density has a maximum there."], "caution": "The crystal's structure or ground state is in some doubt; see the notes after the results.", "values": {"mean_charges_e": {"Ag": -0.39, "Zn": 0.28, "Al": 1.25}, "charges_of_unlike_sites_e": {"Ag1": -0.32, "Ag2": -0.99, "Ag3": -0.26, "Ag4": -0.27}, "mean_basin_volumes_Å3": {"Ag": 18.7, "Zn": 13.4, "Al": 11.2}}, "structure": {"cell": {"a": 4.237, "b": 8.149, "c": 20.512}, "sites": [["Ag", "4a", 0, 0, 0], ["Ag", "4c", 0, -0.0795, 0.25], ["Ag", "8f", 0, 0.3729, 0.5917], ["Ag", "8f", 0, 0.2522, 0.1791], ["Zn", "8f", 0, -0.0602, 0.1247], ["Zn", "8f", 0, 0.313, 0.0445], ["Al", "4c", 0, 0.5978, 0.25]], "relaxed_in": "r²SCAN", "starting_structure": "a calculated one from the Alexandria database"}, "ground_state": {"method": "r²SCAN", "program": "our DFT code", "energy_above_hull_meV_per_atom": 66, "magnetic_order": "none"}, "notes_on_the_results": {"notes": ["The remaining notes are on the crystal's structure and ground state.", "The crystal's relaxation moved far from the starting structure."]}, "run_times": {"this_property": ["Our DFT code, r²SCAN single point with Bader charges (22 atoms, 288 k-points): 51 s on 16 vCPUs (Intel Xeon)."]}}